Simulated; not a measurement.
{"formula": "NaBH4", "space_group": "P4_2/nmc", "property": "the elastic constants, and the bulk, shear and Young's moduli, in HSE06", "method": {"name": "small strains in HSE06, starting from the crystal as relaxed in HSE06", "program": "dft", "run_in": "HSE06", "as_run": ["The DFT code strained the relaxed crystal in HSE06. Its stresses are corrected for a coarse k-mesh by runs of r²SCAN."], "by_quantity": ["elastic constant C₁₁, elastic constant C₁₂, elastic constant C₁₃, elastic constant C₃₃, elastic constant C₄₄, elastic constant C₆₆: HSE06; in the model cell's axes, which needn't be the real crystal's"], "in_general": "The crystal is relaxed in HSE06, with D3 dispersion if its ground state is in HSE06+D3 or has layers, chains or molecules, and strained slightly along each independent direction, in its magnetic order. Each cell's atoms are relaxed on a coarse k-mesh, and r²SCAN's change of stress on a fine one corrects for that, except in magnetic, correlated or nearly gapless insulators. The moduli are Hill's means at 0 K. The DFT code relaxes the crystal and each strained cell's atoms, and gives the stresses. Our own scripts combine them and fit the constants.", "caveats": ["At room temperature it is cubic, with its BH₄ ions oriented at random. This is the ordered tetragonal form that it takes when cold."]}, "notes": ["The DFT code strained the relaxed crystal in HSE06. Its stresses are corrected for a coarse k-mesh by runs of r²SCAN."], "structure": {"origin_choice": 2, "cell": {"a": 4.335, "c": 5.846}, "sites": [["Na", "2a", 0.75, 0.25, 0.75], ["B", "2b", 0.75, 0.25, 0.25], ["H", "8g", 0.25, 0.5193, 0.6303]], "relaxed_in": "HSE06", "starting_structure": "a calculated one from the Materials Project"}, "values": {"bulk_modulus_in_HSE06_in_GPa": 20, "shear_modulus_in_HSE06_in_GPa": 10, "Young's_modulus_in_HSE06_in_GPa": 26}, "notes_on_the_results": {"notes": ["Elastic constants in GPa (atoms relaxed under strains of about 1%, x along a and y in the plane of a and b): C₁₁ = 39.0, C₁₂ = 6.2, C₁₃ = 12.6, C₃₃ = 41.7, C₄₄ = 9.5, C₆₆ = 6.0.", "A polycrystal, by Hill's mean: bulk modulus 20.1 GPa, shear modulus 10.3 GPa, Young's modulus 26.4 GPa, Poisson's ratio 0.28.", "Held at HSE06's lattice and not its own, and with its atoms relaxed, r²SCAN gives a bulk modulus of 19.7 GPa and a shear modulus of 11.0 GPa."]}, "run_times": {"this_calculation": ["r²SCAN relaxation in a fixed cell for the elastic constants (12 atoms, 245 k-points, 3 steps): 6 s on 4 vCPUs (AMD EPYC).", "r²SCAN relaxation in a fixed cell for the elastic constants, 4 runs (12 atoms, 245 k-points): from 5 s (3 steps) to 9 s (5 steps) on 16 vCPUs, summing to 29 s.", "HSE06 relaxation in a fixed cell for the elastic constants, 4 runs (12 atoms, 32 k-points, 1 step): 5 to 8 s each on 16 vCPUs, summing to 27 s.", "r²SCAN single point for the elastic constants, 8 runs (12 atoms): from 3 s (32 k-points) to 5 s (245 k-points) on 4 vCPUs (AMD EPYC), summing to 34 s.", "Together these used 18 vCPU-minutes."]}}